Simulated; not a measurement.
{"formula": "YMg2Zn9", "space_group": "R-3m", "property": "plasma frequency and Fermi velocity", "method": {"name": "r²SCAN", "program": "The DFT code and BoltzTraP2 26.3.1", "known_error": "In our tests on 28 metals, its plasma frequencies missed the measured ones by 13% in the median and were mostly too high, most of all in the magnets Fe and FeSn, at 1.7 and 2.6 times the measured."}, "notes": ["BoltzTraP2 interpolated the bands from 826 irreducible k-points. The sums over the Fermi surface are at 300 K, without spin–orbit coupling. The plasma frequency is Drude's, unscreened. All electrons are taken to have one mean free path λ, which isn't calculated. Correlations that make electrons heavier are left out."], "structure": {"cell": {"a": 5.207, "c": 24.955}, "sites": [["Y", "3a", 0, 0, 0], ["Mg", "6c", 0, 0, 0.1414], ["Zn", "3b", 0, 0, 0.5], ["Zn", "6c", 0, 0, 0.3333], ["Zn", "18h", 0.1645, 0.8355, 0.2485]], "relaxed_in": "r²SCAN", "starting_structure": "a calculated one from the Alexandria database"}, "values": {"plasma_frequency_eV": 4.78, "rms_fermi_velocity_1e5_m_per_s": 6.44, "resistivity_times_mean_free_path_1e-16_ohm_m2": 15.0, "lowest_plasma_frequency_eV": 4.49, "highest_plasma_frequency_eV": 4.91, "resistivity_times_mean_free_path_along_best_axis_1e-16_ohm_m2": 13.8, "resistivity_times_mean_free_path_along_worst_axis_1e-16_ohm_m2": 17.9}, "ground_state": {"method": "r²SCAN", "program": "dft", "energy_above_hull_meV_per_atom": 11, "magnetic_order": "none"}, "notes_on_the_results": {"notes": ["The plasma frequency is 4.91 eV in the ab plane and 4.49 along c, with a root mean square of 4.78. On their own k-mesh, these sums have 0.34 states per eV and atom at the Fermi level.", "The resistivity times λ is 13.8 × 10⁻¹⁶ Ω m² in the ab plane and 17.9 along c, with a harmonic mean of 15.0."]}, "run_times": {"this_property": ["r²SCAN single point with band energies (12 atoms, 256 k-points, bands at 48 k-points): 17 s on 4 vCPUs (AMD EPYC).", "r²SCAN single point with band energies, 6 runs (12 atoms, 256 k-points): from 12 s (bands at 132 k-points) to 23 s (bands at 320 k-points) on 16 vCPUs (AMD EPYC), summing to 1.9 min.", "BoltzTraP2, band interpolation and Boltzmann transport, 4 runs (12 atoms, 5 bands): from 8 s (48 irreducible k-points) to 14 s (826 irreducible k-points) on 4 vCPUs (AMD EPYC), summing to 40 s.", "Together these used 34 vCPU-minutes."]}}